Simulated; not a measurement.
{"formula": "Ba3AgTl2", "space_group": "Cmmm", "property": "Bader charges", "method": {"name": "r²SCAN, with Bader's analysis of the density", "program": "our DFT code", "known_error": "In our tests on over 100 crystals, our DFT code's and VASP's mean charges of an element differed by 0.01 e in the median, and by about 0.3 e at most, in perchlorates, where our DFT code's match a calculation with all the electrons."}, "notes": ["A Bader charge is not an oxidation state: in a salt it's usually smaller, and in an alloy it also counts how the atoms share the space.", "Our own script averages the atoms' charges, and gives any maximum of the density on a bond between two like atoms of a non-metal or metalloid to those atoms.", "Electrons between the atoms, as in an electride, count as an atom's unless the density has a maximum there.", "The values leave out spin–orbit coupling."], "structure": {"cell": {"a": 5.893, "b": 17.859, "c": 4.203}, "sites": [["Ba", "2a", 0, 0, 0], ["Ba", "4i", 0, 0.3427, 0], ["Ag", "2c", 0.5, 0, 0.5], ["Tl", "4j", 0, 0.1786, 0.5]], "relaxed_in": "r²SCAN", "starting_structure": "a calculated one from the Alexandria database"}, "values": {"mean_charges_e": {"Ba": 1.12, "Ag": -1.17, "Tl": -1.1}, "mean_basin_volumes_Å3": {"Ba": 30.9, "Ag": 39.8, "Tl": 44.3}}, "ground_state": {"method": "r²SCAN", "program": "our DFT code", "energy_above_hull_meV_per_atom": 13, "magnetic_order": "none"}, "run_times": {"this_property": ["Our DFT code, r²SCAN single point with Bader charges (6 atoms, 384 k-points): 10 s on 4 vCPUs (AMD EPYC)."]}}